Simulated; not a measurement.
{"formula": "IrS2", "space_group": "Pnma", "property": "the band gap as a Kohn–Sham gap plus an explicit derivative discontinuity", "method": {"name": "the GLLB-SC potential, starting from the crystal as relaxed in r²SCAN", "program": "GPAW 26.7.0", "run_in": "GLLB-SC", "in_general": "Kuisma and colleagues' potential (2010) models exact exchange, and jumps when an electron is added. It runs self-consistently on the ground state's structure, in any antiferromagnetic order, without spin–orbit coupling. Against measured gaps (Tran and Blaha's list, 2017), at measured cells, ours err by 0.35 eV without bias for 29 common s–p semiconductors. They average 0.8 eV too high for 19 wide-gap insulators, and 0.9 too low for four copper(I) compounds. GPAW gives the levels and the discontinuity, and our own scripts find the band edges. Any check in JDFTx uses pseudopotentials from an atomic solver of our own, since it can't read GPAW's files."}, "structure": {"cell": {"a": 19.947, "b": 3.58, "c": 5.655}, "sites": [["Ir", "4c", 0.0773, 0.25, 0.0733], ["Ir", "4c", 0.3039, 0.25, 0.0588], ["S", "4c", 0.1236, 0.25, 0.4531], ["S", "4c", 0.2633, 0.25, 0.6793], ["S", "4c", 0.3591, 0.25, 0.4366], ["S", "4c", 0.4914, 0.25, 0.7232]], "relaxed_in": "r²SCAN", "starting_structure": "a measured one from the Crystallography Open Database"}, "values": {"band_gap_in_GLLB-SC_in_eV": 0.96, "excess_of_the_least_direct_gap_over_the_band_gap_in_GLLB-SC_in_eV": 0.12}, "notes_on_the_results": {"notes": ["Band gap in GLLB-SC, by GPAW, on the structure that r²SCAN gave: 0.96 eV, indirect, from a point near k = (0, 0.15, 0.15) to the zone-boundary point k = (0, 0.5, 0.5). The least direct gap is 1.07 eV, at a point near k = (0, 0, 0.1). Here k is in the reciprocal axes of the conventional cell.", "The Kohn–Sham levels lie 0.72 eV apart, and the derivative discontinuity raises the empty ones by 0.24 eV.", "Band gap in r²SCAN itself, by our DFT code in the ground state: 0.63 eV, indirect, from a point near k = (0.08, 0.15, 0.19) to a point near k = (0, 0, 0.1)."]}, "run_times": {"this_calculation": ["GPAW, GLLB-SC ground state and band-edge search (24 atoms, 48 k-points): 26 min on 16 vCPUs (AMD EPYC)."]}}